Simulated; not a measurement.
{"material": "amorphous SiO₂/largely crystalline HfO₂ with an oxide layer of 50% P and 50% Tc", "family": "dipole layers between amorphous silica and largely crystalline hafnia", "design": {"dopant": "P", "codopant": "Tc", "share": 50}, "added_cations_1e14_per_cm2": {"P": 3.63, "Tc": 3.63}, "method": "Learned potentials made this structure. NEP89 quenched the two films, and PET-MAD relaxed them, and then, with every mass set to 25 u, melted the middle of the stack at 5000 K, held it at 3200 K for 4.5 ps, cooled it to 1400 K in 9 ps and then to 100 K, and relaxed it. r²SCAN at 500 eV (PAW, Γ point, dipole correction) then relaxed it for up to 12 steps, towards 0.12 eV/Å. Atoms tagged 0 stayed where the potentials put them, and those tagged 2 moved as one body. The undoped stacks' and crystalline oxides' values were calculated beforehand in the DFT code, with the same PAW files. A threshold shift is the vacuum step of a blank, which is the same stack with a layer of HfO₂, less this stack's. In trials with P alone, no chain of bonds joined the silica to the hafnia in 3 of 16 cells. The shift of such a cell is that of two separate faces with the oxide between them, and not of a bonded gate stack. In trials with Tc alone, no chain of bonds joined the silica to the hafnia in 8 of 11 cells. The shift of such a cell is that of two separate faces with the oxide between them, and not of a bonded gate stack.", "check_against_measurements": "This method missed its check: for six elements, differences between mean shifts were 0.32 V off, where 0.25 was allowed and predicting no change gives 0.44. That supports a large change's direction, and not its size. The other quantities are unchecked. No measured shift was compared for P. No measured shift was compared for Tc.", "limits": "There is no silicon channel, gate metal or fixed charge, and the layer was put at the interface by hand. The potentials have no explicit long-range electrostatics. PET-MAD's energies favour large dipoles more than r²SCAN's do, so it probably exaggerates differences between layers. The slab's free faces can set its gap. The melt's height is fixed by an assumed volume for each oxide, which the added thickness mostly repeats.", "note": "This is one small glass. Its step scatters from glass to glass by 0.6 to 1.2 V, depending on the layer, so only the mean of many is a prediction. A state's shares are as the DFT code divides it among the atoms, and another division would give other shares.", "zero_of_the_shifts": "The blank only adds HfO₂ to HfO₂, which should shift nothing, yet its vacuum step lies 0.26 ± 0.05 V from that of the stack with no layer, for an unknown cause. So the zero of these shifts is unsure by about that much, and those from the blank were mostly more negative than the measured ones.", "r2SCAN": {"vacuum_step_hafnia_less_silica_eV": -0.833, "slab_gap_eV": 1.53, "highest_filled_state_shares": {"O": 0.96, "Si": 0.0, "Hf": 0.04, "Tc": 0.0, "P": 0.0}, "lowest_empty_state_shares": {"O": 0.47, "Si": 0.01, "Hf": 0.0, "Tc": 0.51, "P": 0.01}, "threshold_shift_V": -0.434, "largest_force_left_eV_per_angstrom": 0.139, "dopants": {"P": {"effective_coordination_number": 3.91, "oxygen_bond_angstrom": 1.534, "share_of_its_oxygens_on_Si": 0.19, "share_of_its_oxygens_on_Hf": 0.62}, "Tc": {"effective_coordination_number": 3.86, "oxygen_bond_angstrom": 1.717, "share_of_its_oxygens_on_Si": 0.18, "share_of_its_oxygens_on_Hf": 0.12}}, "Si_O_Si_bridges": 44, "oxygens_on_one_Si": 8, "O_O_bonds": 0}, "structure_from_the_learned_potentials": {"cell_angstrom": [10.5, 10.5, 31.0], "elements": "O O Si O O O O O O Si Si O Si Si Si O O O Si O O O Si O O O Si Si O O Si O O O Si O Si O O Si O O O O O Si O Si O Si Si O O Si Si Si O O O O O Si O O O O Si Si O O O O Hf O O Hf Hf O O Hf O O O Hf O O O O O O O O O Hf O O O Hf Hf O O Hf O Hf O O Hf O Hf O Hf O O O Hf O Hf Hf O O O O O Hf Hf O Hf Hf Hf Hf O O O O O O Hf O O O O Hf O O O O Tc O P P O P O O O O O O O O O Tc O O O Tc O O O O O O O P Tc O", "tags": "01111011100000101111101111100001011011100010001001100011011011101101010121122121111122211211222211222111122221212111122222112112111111221122222211111111111111111111111111111111", "positions_angstrom": [[4.499, 5.243, 7.898], [2.012, 2.68, 9.551], [5.19, 4.177, 11.943], [6.858, 7.955, 12.878], [3.367, 8.468, 11.801], [5.368, 9.921, 7.728], [6.075, 5.437, 12.435], [9.846, 0.174, 9.737], [10.377, 5.66, 10.257], [0.792, 3.009, 8.549], [7.914, 2.068, 6.274], [8.447, 5.785, 8.408], [2.76, 0.124, 5.534], [0.438, 2.083, 5.764], [9.072, 6.457, 9.743], [2.792, 8.955, 5.121], [8.409, 5.918, 13.521], [9.54, 7.998, 9.458], [2.134, 0.229, 17.348], [7.977, 6.436, 10.948], [0.706, 9.052, 11.288], [0.823, 3.657, 5.379], [4.343, 8.488, 10.509], [6.129, 1.134, 9.743], [8.514, 9.281, 11.457], [8.294, 1.854, 11.117], [1.776, 2.663, 11.16], [3.788, 9.513, 7.922], [1.086, 4.467, 7.83], [6.609, 2.054, 5.269], [2.963, 7.455, 5.952], [4.64, 7.049, 9.835], [4.731, 3.863, 5.644], [6.044, 2.823, 11.824], [4.032, 5.617, 9.426], [4.02, 1.155, 5.116], [1.342, 5.608, 10.936], [2.071, 10.233, 15.803], [5.854, 8.977, 10.752], [8.201, 5.135, 6.951], [9.337, 1.757, 5.521], [6.716, 5.608, 6.382], [0.443, 1.794, 11.492], [8.079, 3.522, 6.979], [2.84, 0.066, 7.153], [6.01, 0.874, 8.144], [4.578, 4.5, 10.479], [5.057, 2.26, 5.802], [9.622, 5.495, 6.18], [9.715, 1.639, 10.436], [6.726, 1.51, 11.221], [3.342, 8.028, 7.429], [1.396, 0.926, 5.074], [5.08, 5.308, 6.369], [1.806, 8.304, 12.222], [7.313, 6.453, 12.426], [7.493, 1.018, 7.465], [3.111, 2.101, 11.855], [2.443, 5.774, 9.751], [1.676, 6.366, 5.968], [1.479, 6.723, 12.102], [6.959, 9.256, 11.895], [9.903, 2.849, 9.359], [4.261, 6.503, 5.571], [3.559, 9.501, 9.513], [1.96, 9.428, 18.242], [0.707, 5.04, 6.318], [9.803, 9.235, 10.484], [0.707, 1.94, 7.346], [1.512, 4.18, 11.667], [5.08, 1.998, 7.415], [2.176, 0.729, 13.57], [9.032, 4.639, 24.387], [5.383, 2.174, 21.698], [8.671, 0.791, 17.646], [3.781, 2.052, 25.492], [7.281, 2.053, 25.494], [3.673, 4.413, 20.486], [5.53, 6.002, 25.868], [1.872, 8.425, 19.955], [2.039, 0.254, 22.341], [5.205, 7.29, 21.413], [0.45, 9.776, 20.538], [9.214, 8.637, 20.592], [0.277, 8.776, 24.111], [9.033, 3.197, 25.916], [3.78, 8.775, 24.108], [3.521, 6.625, 16.329], [7.097, 2.864, 16.852], [3.784, 6.053, 23.909], [7.377, 2.52, 20.171], [7.457, 5.02, 20.342], [7.275, 8.774, 24.11], [9.025, 9.888, 24.394], [7.278, 6.055, 23.909], [9.026, 0.753, 25.867], [3.555, 9.319, 20.71], [0.334, 6.037, 21.707], [5.528, 9.892, 24.397], [7.285, 3.525, 24.101], [2.03, 3.195, 25.91], [0.125, 0.749, 21.849], [5.58, 4.907, 22.205], [5.787, 3.8, 20.364], [9.17, 4.748, 22.283], [0.281, 6.056, 23.908], [5.533, 4.641, 24.386], [5.529, 0.756, 25.873], [0.277, 7.298, 25.497], [2.011, 7.38, 21.852], [3.779, 7.299, 25.497], [7.998, 0.009, 20.0], [9.025, 8.443, 25.922], [5.678, 10.093, 22.142], [9.088, 3.557, 20.694], [5.107, 0.447, 19.717], [7.138, 6.415, 21.754], [0.279, 2.052, 25.491], [2.028, 6.0, 25.864], [3.783, 3.524, 24.099], [2.029, 0.753, 25.864], [0.277, 0.804, 23.908], [4.696, 8.987, 15.648], [7.211, 1.083, 21.691], [7.275, 7.299, 25.498], [0.297, 4.624, 20.164], [1.206, 3.059, 18.982], [2.028, 9.887, 24.392], [5.485, 8.842, 20.017], [3.568, 6.086, 21.847], [3.022, 1.706, 19.857], [8.931, 2.079, 22.118], [0.278, 2.136, 20.449], [8.969, 10.014, 22.25], [3.786, 0.804, 23.91], [2.028, 8.442, 25.92], [3.913, 0.622, 21.695], [1.968, 4.872, 22.353], [7.276, 0.805, 23.911], [0.281, 3.525, 24.097], [5.526, 8.446, 25.926], [2.032, 4.639, 24.386], [9.029, 6.002, 25.866], [5.531, 3.199, 25.912], [2.29, 3.021, 14.864], [4.748, 8.063, 18.383], [4.855, 7.619, 16.613], [1.68, 8.827, 13.768], [3.578, 5.188, 19.098], [1.33, 10.24, 14.421], [9.158, 7.478, 15.838], [8.052, 10.091, 18.464], [5.041, 5.26, 18.727], [9.057, 7.219, 22.023], [6.668, 9.724, 18.052], [3.72, 0.799, 17.587], [9.672, 3.298, 18.302], [2.966, 6.525, 19.588], [2.593, 4.395, 18.234], [1.246, 1.543, 17.666], [7.286, 7.965, 20.364], [3.317, 2.32, 13.753], [9.094, 8.998, 18.471], [4.595, 1.561, 14.49], [8.693, 4.787, 16.25], [8.714, 2.515, 16.971], [10.39, 10.481, 14.494], [6.277, 6.813, 16.174], [5.026, 2.687, 18.682], [4.142, 3.928, 13.174], [0.163, 7.294, 20.035], [0.385, 5.648, 14.869], [9.457, 2.37, 15.491], [4.244, 1.43, 18.896], [9.27, 5.968, 15.147], [6.58, 0.288, 12.301]]}, "structure_after_r2SCAN": {"cell_angstrom": [10.5, 10.5, 31.0], "elements": "O O Si O O O O O O Si Si O Si Si Si O O O Si O O O Si O O O Si Si O O Si O O O Si O Si O O Si O O O O O Si O Si O Si Si O O Si Si Si O O O O O Si O O O O Si Si O O O O Hf O O Hf Hf O O Hf O O O Hf O O O O O O O O O Hf O O O Hf Hf O O Hf O Hf O O Hf O Hf O Hf O O O Hf O Hf Hf O O O O O Hf Hf O Hf Hf Hf Hf O O O O O O Hf O O O O Hf O O O O Tc O P P O P O O O O O O O O O Tc O O O Tc O O O O O O O P Tc O", "tags": "01111011100000101111101111100001011011100010001001100011011011101101010121122121111122211211222211222111122221212111122222112112111111221122222211111111111111111111111111111111", "positions_angstrom": [[4.499, 5.243, 7.898], [2.017, 2.66, 9.544], [5.227, 4.172, 11.926], [6.919, 7.941, 12.879], [3.377, 8.431, 11.778], [5.368, 9.921, 7.728], [6.099, 5.43, 12.43], [9.847, 0.167, 9.689], [10.383, 5.633, 10.225], [0.792, 3.009, 8.549], [7.914, 2.068, 6.274], [8.447, 5.785, 8.408], [2.76, 0.124, 5.534], [0.438, 2.083, 5.764], [9.082, 6.448, 9.734], [2.792, 8.955, 5.121], [8.449, 5.862, 13.495], [9.542, 7.982, 9.416], [1.927, -0.24, 17.37], [7.995, 6.434, 10.94], [0.743, 9.027, 11.177], [0.823, 3.657, 5.379], [4.363, 8.474, 10.497], [6.127, 1.119, 9.743], [8.543, 9.268, 11.421], [8.306, 1.828, 11.1], [1.783, 2.623, 11.156], [3.788, 9.513, 7.922], [1.086, 4.467, 7.83], [6.609, 2.054, 5.269], [2.963, 7.455, 5.952], [4.645, 7.042, 9.813], [4.731, 3.863, 5.644], [6.057, 2.803, 11.814], [4.044, 5.604, 9.423], [4.02, 1.155, 5.116], [1.344, 5.563, 10.906], [1.828, 9.886, 15.804], [5.874, 8.947, 10.756], [8.201, 5.135, 6.951], [9.337, 1.757, 5.521], [6.716, 5.608, 6.382], [0.455, 1.748, 11.473], [8.079, 3.522, 6.979], [2.84, 0.066, 7.153], [6.01, 0.874, 8.144], [4.61, 4.491, 10.468], [5.057, 2.26, 5.802], [9.622, 5.495, 6.18], [9.725, 1.617, 10.42], [6.741, 1.487, 11.215], [3.342, 8.028, 7.429], [1.396, 0.926, 5.074], [5.08, 5.308, 6.369], [1.804, 8.262, 12.136], [7.357, 6.432, 12.43], [7.493, 1.018, 7.465], [3.087, 2.024, 11.883], [2.455, 5.734, 9.735], [1.676, 6.366, 5.968], [1.47, 6.69, 12.051], [6.995, 9.231, 11.883], [9.909, 2.846, 9.364], [4.261, 6.503, 5.571], [3.575, 9.499, 9.514], [1.757, 8.919, 18.199], [0.707, 5.04, 6.318], [9.816, 9.224, 10.427], [0.707, 1.94, 7.346], [1.518, 4.142, 11.648], [5.08, 1.998, 7.415], [2.516, 0.567, 13.755], [8.864, 4.065, 24.36], [5.211, 1.599, 21.664], [8.231, 0.209, 17.483], [3.613, 1.478, 25.466], [7.113, 1.479, 25.468], [3.469, 3.822, 20.436], [5.362, 5.427, 25.841], [1.691, 7.875, 19.903], [1.875, -0.345, 22.307], [5.014, 6.712, 21.356], [0.268, 9.215, 20.496], [9.03, 8.066, 20.547], [0.109, 8.201, 24.084], [8.865, 2.622, 25.89], [3.612, 8.2, 24.081], [3.786, 5.978, 16.035], [7.061, 2.751, 16.967], [3.617, 5.479, 23.882], [7.221, 1.961, 20.164], [7.301, 4.456, 20.353], [7.107, 8.199, 24.083], [8.857, 9.313, 24.367], [7.111, 5.48, 23.882], [8.858, 0.179, 25.84], [3.372, 8.756, 20.655], [0.165, 5.486, 21.679], [5.36, 9.317, 24.37], [7.117, 2.95, 24.074], [1.862, 2.62, 25.884], [-0.038, 0.162, 21.836], [5.397, 4.344, 22.17], [5.632, 3.236, 20.351], [9.036, 4.176, 22.263], [0.113, 5.481, 23.881], [5.365, 4.067, 24.359], [5.361, 0.182, 25.847], [0.109, 6.724, 25.47], [1.84, 6.818, 21.804], [3.611, 6.725, 25.47], [7.812, -0.532, 19.928], [8.857, 7.868, 25.895], [5.506, 9.517, 22.103], [8.94, 2.977, 20.709], [4.929, -0.129, 19.681], [6.953, 5.861, 21.728], [0.111, 1.477, 25.464], [1.86, 5.425, 25.837], [3.615, 2.949, 24.072], [1.861, 0.178, 25.837], [0.109, 0.23, 23.881], [4.575, 8.551, 15.629], [7.04, 0.505, 21.679], [7.107, 6.724, 25.471], [0.145, 4.078, 20.117], [1.176, 2.538, 19.1], [1.86, 9.312, 24.365], [5.278, 8.247, 19.949], [3.386, 5.515, 21.825], [2.876, 1.182, 19.851], [8.762, 1.488, 22.097], [0.192, 1.625, 20.536], [8.783, 9.44, 22.2], [3.618, 0.23, 23.883], [1.86, 7.868, 25.893], [3.746, 0.038, 21.684], [1.796, 4.302, 22.315], [7.108, 0.23, 23.884], [0.113, 2.95, 24.07], [5.358, 7.871, 25.899], [1.864, 4.064, 24.359], [8.861, 5.427, 25.839], [5.363, 2.624, 25.885], [2.469, 2.906, 14.948], [4.478, 7.478, 18.31], [4.866, 7.168, 16.544], [1.61, 8.777, 13.663], [3.434, 4.64, 19.069], [1.371, 10.179, 14.346], [9.607, 7.482, 15.602], [7.807, 9.487, 18.428], [4.908, 4.723, 18.753], [8.879, 6.656, 21.982], [6.429, 9.046, 18.072], [3.526, 0.289, 17.58], [9.484, 2.694, 18.38], [2.784, 5.957, 19.547], [2.487, 3.853, 18.163], [1.04, 1.059, 17.75], [7.099, 7.406, 20.333], [3.448, 2.273, 13.764], [8.911, 8.47, 18.392], [4.836, 1.665, 14.451], [8.892, 4.894, 16.236], [8.52, 1.977, 17.09], [10.512, 10.689, 14.202], [6.438, 6.628, 16.24], [4.899, 2.117, 18.655], [4.142, 3.908, 13.134], [-0.012, 6.74, 19.997], [0.519, 5.386, 14.614], [9.288, 2.084, 15.631], [4.091, 0.882, 18.882], [9.488, 5.915, 15.029], [6.609, 0.262, 12.291]]}, "run_times": ["melt and quench of 2 cells with the learned potential PET-MAD, 64 runs (176 atoms): 3,109 to 8,227 s each on 4 vCPUs (AMD EPYC, Intel Xeon).", "r²SCAN relaxation, 126 runs (176 atoms): 161 to 2,006 s each on 16 vCPUs (AMD EPYC, Intel Xeon).", "HSE06 single point, 3 runs (176 atoms): 823 to 1,023 s each on 16 vCPUs (AMD EPYC)."]}